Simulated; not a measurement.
{"material": "amorphous SiO₂/largely crystalline HfO₂ with an oxide layer of 50% C and 50% Sr", "family": "dipole layers between amorphous silica and largely crystalline hafnia", "design": {"dopant": "C", "codopant": "Sr", "share": 50}, "added_cations_1e14_per_cm2": {"C": 3.63, "Sr": 3.63}, "method": "Learned potentials made this structure. NEP89 quenched the two films, and PET-MAD relaxed them, and then, with every mass set to 25 u, melted the middle of the stack at 5000 K, held it at 3200 K for 4.5 ps, cooled it to 1400 K in 9 ps and then to 100 K, and relaxed it. r²SCAN at 500 eV (PAW, Γ point, dipole correction) then relaxed it for up to 12 steps, towards 0.12 eV/Å. Atoms tagged 0 stayed where the potentials put them, and those tagged 2 moved as one body. The undoped stacks' and crystalline oxides' values were calculated beforehand in the DFT code, with the same PAW files. A threshold shift is the vacuum step of a blank, which is the same stack with a layer of HfO₂, less this stack's. In trials with C alone, no chain of bonds joined the silica to the hafnia in 12 of 16 cells. The shift of such a cell is that of two separate faces with the oxide between them, and not of a bonded gate stack. About half of the carbon was free CO₂.", "check_against_measurements": "This method missed its check: for six elements, differences between mean shifts were 0.32 V off, where 0.25 was allowed and predicting no change gives 0.44. That supports a large change's direction, and not its size. The other quantities are unchecked. No measured shift was compared for C. Measured with Sr alone, in other stacks: the most negative of five caps of unknown dose (Kirsch et al., Applied Physics Letters, 2008), whose shifts were 0.25 to 0.6 V in size (Sivasubramani et al., VLSI Symposium 2007).", "limits": "There is no silicon channel, gate metal or fixed charge, and the layer was put at the interface by hand. The potentials have no explicit long-range electrostatics. PET-MAD's energies favour large dipoles more than r²SCAN's do, so it probably exaggerates differences between layers. The slab's free faces can set its gap. The melt's height is fixed by an assumed volume for each oxide, which the added thickness mostly repeats.", "note": "This is one small glass. Its step scatters from glass to glass by 0.6 to 1.2 V, depending on the layer, so only the mean of many is a prediction. A state's shares are as the DFT code divides it among the atoms, and another division would give other shares.", "zero_of_the_shifts": "The blank only adds HfO₂ to HfO₂, which should shift nothing, yet its vacuum step lies 0.26 ± 0.05 V from that of the stack with no layer, for an unknown cause. So the zero of these shifts is unsure by about that much, and those from the blank were mostly more negative than the measured ones.", "threshold_shift_of_all_cells_V": {"mean": -0.908, "standard_error": 0.102, "cells": 125, "mean_from_the_stack_with_no_layer": -0.639}, "r2SCAN": {"vacuum_step_hafnia_less_silica_eV": -1.381, "slab_gap_eV": 3.908, "highest_filled_state_shares": {"O": 0.94, "Si": 0.04, "Hf": 0.0, "Sr": 0.02, "C": 0.0}, "lowest_empty_state_shares": {"O": 0.39, "Si": 0.0, "Hf": 0.61, "Sr": 0.0, "C": 0.0}, "threshold_shift_V": -0.212, "largest_force_left_eV_per_angstrom": 0.252, "dopants": {"C": {"effective_coordination_number": 2.37, "oxygen_bond_angstrom": 1.216, "share_of_its_oxygens_on_Si": 0.1, "share_of_its_oxygens_on_Hf": 0.3}, "Sr": {"effective_coordination_number": 5.39, "oxygen_bond_angstrom": 2.523, "share_of_its_oxygens_on_Si": 0.38, "share_of_its_oxygens_on_Hf": 0.54}}, "Si_O_Si_bridges": 45, "oxygens_on_one_Si": 7, "O_O_bonds": 0}, "structure_from_the_learned_potentials": {"cell_angstrom": [10.5, 10.5, 30.0], "elements": "O O O Si O O Si O O Si Si Si O O Si Si O Si O Si O Si Si Si O O Si O Si O O O Si Si O O Si O O Si O O Si O O O O O O O O O O Si O Si Si O O Si O O O O O O O O Si O O O O O O O Hf Hf Hf Hf Hf Hf O Hf O Hf O O O O Hf O Hf O O O Hf O O Hf O O O O O O Hf Hf O O O O Hf Hf O O O O O O O O O O Hf O O O O O Hf Hf Hf Hf O Hf O Hf O O O O O Hf O O O O Sr C O O O O O Sr C Sr O Sr C O C O", "tags": "10010000100000111011110111110010001010000100001011110011000110000111010121122221211111121222112222112211111121212121211121222121221122221212122111111111111111111111", "positions_angstrom": [[3.0, 1.503, 12.442], [1.394, 6.51, 7.617], [8.62, 4.161, 5.36], [0.186, 6.646, 11.419], [8.257, 10.079, 8.9], [5.277, 7.773, 5.832], [3.845, 8.242, 6.4], [9.301, 0.424, 6.798], [5.308, 7.923, 10.59], [4.896, 7.31, 9.11], [1.675, 0.043, 8.986], [8.517, 4.153, 8.488], [9.757, 8.275, 7.531], [2.667, 0.768, 7.949], [7.821, 10.23, 10.489], [6.948, 2.066, 11.155], [6.321, 0.423, 10.782], [6.628, 7.547, 6.686], [4.583, 5.831, 9.79], [2.533, 10.458, 12.107], [4.019, 2.23, 10.107], [8.959, 10.252, 15.55], [4.367, 3.67, 6.403], [5.234, 6.354, 11.208], [1.092, 10.318, 12.982], [9.406, 5.71, 11.907], [8.047, 4.976, 11.36], [0.268, 7.874, 12.47], [2.022, 5.938, 6.235], [6.277, 7.185, 8.253], [7.994, 9.009, 11.455], [3.202, 4.806, 6.268], [3.911, 0.792, 6.938], [8.727, 9.536, 7.449], [6.527, 2.718, 9.694], [3.847, 7.892, 8.004], [0.575, 8.902, 13.683], [3.892, 2.138, 5.98], [4.679, 3.568, 7.992], [0.535, 7.675, 8.338], [0.061, 2.708, 6.529], [7.919, 3.427, 11.828], [7.195, 4.681, 6.03], [7.486, 8.92, 6.618], [1.434, 8.998, 8.582], [0.747, 5.16, 5.518], [1.628, 8.281, 14.73], [3.81, 9.864, 6.157], [0.128, 7.109, 9.854], [8.46, 1.192, 11.104], [9.802, 0.212, 16.834], [5.621, 2.371, 12.191], [7.202, 4.192, 7.568], [10.064, 4.243, 6.18], [6.655, 5.786, 11.704], [2.854, 5.378, 12.558], [5.148, 2.332, 8.92], [7.341, 6.294, 5.969], [0.371, 0.977, 8.784], [4.062, 2.5, 11.707], [2.05, 0.053, 10.545], [2.702, 7.331, 5.645], [9.688, 4.899, 7.631], [8.979, 2.593, 8.605], [5.714, 4.137, 5.552], [1.55, 5.745, 11.653], [3.435, 3.95, 12.087], [8.268, 5.028, 9.776], [9.943, 1.676, 7.653], [4.154, 6.388, 12.39], [5.21, 1.019, 7.934], [3.575, 9.373, 12.498], [9.962, 0.927, 24.64], [1.115, 9.51, 18.921], [10.038, 4.152, 20.884], [1.213, 3.32, 22.624], [2.965, 4.737, 23.105], [1.213, 2.074, 24.212], [8.218, 7.319, 24.215], [0.919, 8.318, 20.509], [6.465, 4.738, 23.105], [8.113, 3.342, 20.434], [4.403, 6.773, 19.699], [8.16, 8.731, 20.509], [1.654, 6.739, 19.703], [2.694, 0.379, 19.235], [4.776, 4.352, 18.832], [8.224, 8.568, 22.632], [2.975, 4.481, 20.94], [1.214, 5.848, 22.825], [9.966, 9.983, 23.118], [1.216, 8.569, 22.632], [1.364, 3.215, 20.456], [9.714, 9.246, 14.517], [9.969, 8.615, 24.594], [2.964, 8.617, 24.588], [8.214, 2.072, 24.21], [2.962, 3.37, 24.58], [2.566, 5.525, 14.126], [6.263, 5.81, 19.173], [9.963, 3.368, 24.585], [4.713, 0.599, 22.821], [9.926, 9.9, 20.955], [5.047, 9.311, 18.609], [6.374, 4.59, 21.024], [8.169, 9.751, 18.817], [4.939, 8.546, 20.453], [2.991, 5.549, 18.879], [4.716, 5.852, 22.817], [2.948, 0.004, 17.119], [6.462, 3.368, 24.576], [6.721, 7.333, 20.407], [2.962, 9.985, 23.114], [3.06, 7.068, 15.294], [2.969, 6.174, 24.633], [6.435, 9.799, 21.063], [8.216, 0.595, 22.826], [9.66, 7.419, 20.136], [5.302, 5.305, 15.135], [1.038, 1.492, 19.4], [2.964, 0.929, 24.636], [7.929, 4.674, 18.949], [1.212, 0.597, 22.827], [4.711, 3.325, 22.622], [6.464, 9.986, 23.113], [8.812, 1.136, 14.585], [6.466, 6.175, 24.632], [2.789, 6.314, 17.046], [8.22, 3.32, 22.624], [8.217, 5.848, 22.821], [5.934, 8.694, 16.877], [4.775, 3.172, 20.522], [4.712, 2.075, 24.206], [4.717, 7.321, 24.211], [9.965, 6.173, 24.637], [9.966, 4.735, 23.11], [6.56, 6.968, 17.561], [1.216, 7.32, 24.216], [3.026, 9.524, 20.794], [6.467, 8.617, 24.585], [3.194, 1.902, 20.532], [4.715, 8.574, 22.629], [6.462, 0.928, 24.634], [9.916, 0.286, 18.83], [6.411, 2.165, 20.16], [4.758, 8.088, 15.438], [8.068, 2.591, 16.168], [5.057, 0.303, 16.366], [10.072, 5.668, 18.506], [4.083, 0.591, 17.119], [9.478, 3.26, 14.555], [4.24, 1.451, 18.106], [5.172, 2.998, 15.282], [8.932, 1.961, 19.271], [7.655, 6.991, 14.343], [6.843, 1.344, 17.922], [8.778, 2.436, 15.169], [5.902, 9.265, 12.734], [7.503, 9.647, 15.951], [10.162, 2.027, 12.546], [5.239, 4.146, 15.197], [1.495, 4.175, 18.741], [8.468, 6.676, 15.099], [9.28, 6.363, 15.869]]}, "structure_after_r2SCAN": {"cell_angstrom": [10.5, 10.5, 30.0], "elements": "O O O Si O O Si O O Si Si Si O O Si Si O Si O Si O Si Si Si O O Si O Si O O O Si Si O O Si O O Si O O Si O O O O O O O O O O Si O Si Si O O Si O O O O O O O O Si O O O O O O O Hf Hf Hf Hf Hf Hf O Hf O Hf O O O O Hf O Hf O O O Hf O O Hf O O O O O O Hf Hf O O O O Hf Hf O O O O O O O O O O Hf O O O O O Hf Hf Hf Hf O Hf O Hf O O O O O Hf O O O O Sr C O O O O O Sr C Sr O Sr C O C O", "tags": "10010000100000111011110111110010001010000100001011110011000110000111010121122221211111121222112222112211111121212121211121222121221122221212122111111111111111111111", "positions_angstrom": [[3.219, 1.303, 12.472], [1.394, 6.51, 7.617], [8.62, 4.161, 5.36], [0.158, 6.59, 11.348], [8.257, 10.079, 8.9], [5.277, 7.773, 5.832], [3.845, 8.242, 6.4], [9.301, 0.424, 6.798], [5.278, 7.904, 10.608], [4.896, 7.31, 9.11], [1.675, 0.043, 8.986], [8.517, 4.153, 8.488], [9.757, 8.275, 7.531], [2.667, 0.768, 7.949], [7.81, 10.233, 10.477], [6.978, 2.082, 11.119], [6.318, 0.45, 10.745], [6.628, 7.547, 6.686], [4.558, 5.826, 9.766], [2.567, 10.352, 12.072], [4.032, 2.192, 10.103], [8.987, 10.332, 15.186], [4.367, 3.67, 6.403], [5.179, 6.331, 11.202], [1.108, 10.314, 12.894], [9.351, 5.744, 11.892], [8.011, 4.986, 11.343], [0.37, 7.835, 12.344], [2.022, 5.938, 6.235], [6.277, 7.185, 8.253], [7.965, 9.022, 11.454], [3.202, 4.806, 6.268], [3.911, 0.792, 6.938], [8.727, 9.536, 7.449], [6.528, 2.738, 9.67], [3.847, 7.892, 8.004], [0.608, 8.879, 13.551], [3.892, 2.138, 5.98], [4.679, 3.568, 7.992], [0.535, 7.675, 8.338], [0.061, 2.708, 6.529], [7.94, 3.427, 11.773], [7.195, 4.681, 6.03], [7.486, 8.92, 6.618], [1.434, 8.998, 8.582], [0.747, 5.16, 5.518], [1.647, 8.286, 14.616], [3.81, 9.864, 6.157], [0.087, 7.076, 9.804], [8.466, 1.194, 11.046], [9.878, 0.414, 16.38], [5.672, 2.406, 12.171], [7.202, 4.192, 7.568], [10.064, 4.243, 6.18], [6.591, 5.743, 11.69], [2.733, 5.241, 12.456], [5.148, 2.332, 8.92], [7.341, 6.294, 5.969], [0.371, 0.977, 8.784], [4.111, 2.418, 11.705], [2.078, 0.084, 10.529], [2.702, 7.331, 5.645], [9.688, 4.899, 7.631], [8.979, 2.593, 8.605], [5.714, 4.137, 5.552], [1.466, 5.587, 11.498], [3.322, 3.8, 12.057], [8.256, 5.044, 9.763], [9.943, 1.676, 7.653], [4.046, 6.272, 12.349], [5.21, 1.019, 7.934], [3.473, 9.132, 12.427], [10.189, 1.132, 24.157], [1.328, 9.71, 18.423], [10.266, 4.331, 20.388], [1.44, 3.526, 22.141], [3.192, 4.943, 22.622], [1.44, 2.28, 23.729], [8.446, 7.525, 23.732], [1.174, 8.545, 20.032], [6.692, 4.944, 22.622], [8.332, 3.538, 19.944], [4.636, 6.932, 19.311], [8.4, 8.903, 20.048], [1.895, 6.967, 19.209], [2.921, 0.555, 18.717], [4.994, 4.53, 18.35], [8.451, 8.774, 22.149], [3.198, 4.672, 20.466], [1.441, 6.053, 22.342], [10.192, 10.189, 22.635], [1.443, 8.775, 22.149], [1.602, 3.395, 19.964], [9.704, 9.2, 14.289], [10.196, 8.821, 24.111], [3.191, 8.823, 24.105], [8.441, 2.278, 23.727], [3.189, 3.575, 24.097], [2.393, 5.457, 13.998], [6.476, 5.977, 18.692], [10.19, 3.574, 24.102], [4.94, 0.805, 22.338], [10.163, 10.113, 20.475], [5.135, 9.508, 18.145], [6.598, 4.792, 20.542], [8.417, 9.911, 18.371], [5.158, 8.728, 19.994], [3.233, 5.752, 18.428], [4.943, 6.057, 22.334], [3.044, 0.225, 16.568], [6.689, 3.574, 24.093], [6.957, 7.538, 19.875], [3.189, 10.191, 22.631], [3.212, 7.134, 14.795], [3.196, 6.38, 24.15], [6.66, 9.987, 20.573], [8.443, 0.801, 22.343], [9.918, 7.613, 19.723], [5.18, 5.271, 14.89], [1.266, 1.693, 18.895], [3.191, 1.135, 24.153], [8.159, 4.878, 18.476], [1.439, 0.803, 22.344], [4.938, 3.531, 22.138], [6.691, 10.192, 22.63], [8.773, 1.148, 14.165], [6.693, 6.381, 24.149], [3.172, 6.577, 16.621], [8.447, 3.525, 22.141], [8.444, 6.054, 22.338], [5.954, 8.794, 16.404], [4.992, 3.374, 20.051], [4.94, 2.28, 23.723], [4.944, 7.527, 23.728], [10.192, 6.379, 24.154], [10.193, 4.94, 22.626], [6.67, 7.11, 17.064], [1.443, 7.526, 23.733], [3.234, 9.725, 20.322], [6.694, 8.823, 24.102], [3.432, 2.088, 20.006], [4.942, 8.779, 22.146], [6.689, 1.134, 24.151], [10.132, 0.492, 18.362], [6.619, 2.358, 19.72], [4.935, 8.167, 14.86], [7.84, 2.595, 15.652], [5.166, 0.401, 15.818], [10.325, 5.865, 18.116], [4.203, 0.758, 16.56], [9.488, 3.261, 14.279], [4.41, 1.62, 17.536], [4.515, 3.048, 15.01], [9.115, 2.142, 18.784], [7.701, 6.823, 14.204], [6.96, 1.335, 17.572], [8.686, 2.451, 14.769], [5.858, 9.387, 12.715], [7.546, 9.734, 15.618], [10.275, 2.047, 12.311], [4.847, 4.152, 14.954], [1.743, 4.375, 18.27], [8.562, 6.607, 14.938], [9.449, 6.392, 15.662]]}, "run_times": ["melt and quench of 2 cells with the learned potential PET-MAD, 64 runs (164 atoms): 3,120 to 6,365 s each on 4 vCPUs (AMD EPYC, Intel Xeon).", "r²SCAN relaxation, 126 runs (164 atoms): 110 to 1,113 s each on 16 vCPUs (AMD EPYC, Intel Xeon).", "HSE06 single point, 4 runs (164 atoms): 417 to 576 s each on 16 vCPUs (AMD EPYC)."]}